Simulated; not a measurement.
{"formula": "RuPdAs", "space_group": "F-43m", "property": "plasma frequency and Fermi velocity", "method": {"name": "r²SCAN", "program": "The DFT code and BoltzTraP2 26.3.1", "known_error": "In our tests on 28 metals, its plasma frequencies missed the measured ones by 13% in the median and were mostly too high, most of all in the magnets Fe and FeSn, at 1.7 and 2.6 times the measured."}, "notes": ["BoltzTraP2 interpolated the bands from 145 irreducible k-points. The sums over the Fermi surface are at 300 K, without spin–orbit coupling. The plasma frequency is Drude's, unscreened. All electrons are taken to have one mean free path λ, which isn't calculated. Correlations that make electrons heavier are left out."], "values": {"plasma_frequency_eV": 5.79, "rms_fermi_velocity_1e5_m_per_s": 6.9, "resistivity_times_mean_free_path_1e-16_ohm_m2": 10.3}, "structure": {"cell": {"a": 5.745}, "sites": [["Ru", "4a", 0, 0, 0], ["Pd", "4b", 0.5, 0.5, 0.5], ["As", "4c", 0.25, 0.25, 0.25]], "relaxed_in": "r²SCAN", "starting_structure": "a calculated one from the Open Quantum Materials Database"}, "ground_state": {"method": "r²SCAN", "program": "dft", "energy_above_hull_meV_per_atom": 85, "magnetic_order": "none"}, "notes_on_the_results": {"notes": ["On their own k-mesh, these sums have 0.43 states per eV and atom at the Fermi level."]}, "run_times": {"this_property": ["r²SCAN single point with band energies, 3 runs (3 atoms, 1,024 k-points): from 8 s (bands at 72 k-points) to 24 s (bands at 320 k-points) on 4 vCPUs (Intel Xeon), summing to 41 s.", "BoltzTraP2, band interpolation and Boltzmann transport, 2 runs (3 atoms, 4 bands): 10 s (145 irreducible k-points) and 11 s (72 irreducible k-points) on 4 vCPUs (AMD EPYC).", "Together these used 4.1 vCPU-minutes."]}}